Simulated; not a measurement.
{"formula": "Cu3TaSe2S2", "space_group": "Cmm2", "property": "lattice thermal conductivity", "of": {"temperature_K": 300}, "method": {"name": "the phonons' Boltzmann equation with three-phonon, four-phonon and isotope scattering, and wave-like tunnelling between branches, on forces from r²SCAN", "program": "The DFT code, phono3py 4.13 and FourPhonon 1.3, with our own scripts for the force constants", "known_error": "In our test of r²SCAN near 300 K on 44 crystals that are bonded in three dimensions, it lay typically 13% above single crystals' measured values and 50% above polycrystals', and one in ten was off by a factor of 2."}, "notes": ["Se and S are ordered here on sites with like surroundings, over which a real sample may mix them at random. The conductivity is the ordered model's. Scattering by disorder is left out, so the disordered alloy's may be several times lower, above all where it mixes unlike masses.", "The conductivity is a mean over directions, for the perfect lattice as it is at 0 K, whether or not that survives to this temperature.", "The force constants were fitted to the forces in 178 randomly displaced supercells, with Born charges found by perturbation theory with r²SCAN.", "The strongest bonds set the cubic forces' share, which says little of a loosely held atom.", "The carriers' medians are weighted by the heat that each mode carries, and that of the free path needn't be the product of the other two. These medians follow whichever modes still carry the heat, so more scattering can raise them.", "Branches are counted from the lowest at each wavevector.", "The phonons' mesh has 1,386 wavevectors, and a listed mode's share of the heat is that of all its equivalent wavevectors together. The modes nearest Γ also stand for the longer waves that the mesh misses, so their shares, and those of the lowest frequencies, depend on the mesh.", "Tunnelling between branches is in the conductivity, and is left out of the shares of the heat and of the medians.", "The grains' walls are taken to scatter every phonon. The values by axis within one grain include tunnelling.", "An element's sites are numbered in the order in which the structure lists them.", "Wavevectors q are in the reciprocal axes of the conventional cell.", "The values leave out spin–orbit coupling.", "The remaining notes are on the crystal's structure and ground state.", "r²SCAN puts Cu's and Ag's filled d levels too high, so such a compound's gap is typically 0.6 to 1.1 eV too narrow, and can close."], "values": {"conductivity_W_per_m_K": 5.3, "conductivity_by_axis_W_per_m_K": {"a": 5.6, "b": 5.2, "c": 5.1}, "isotopically_pure_conductivity_W_per_m_K": 5.4, "conductivity_in_100_nm_grains_W_per_m_K": 2.9, "conductivity_by_axis_within_one_100_nm_grain_W_per_m_K": {"a": 3.0, "b": 2.9, "c": 2.8}, "frequency_below_which_heat_is_carried_in_100_nm_grains_cm-1": {"50%": 49, "90%": 73}, "percent_of_heat_by_the_lowest_three_branches_in_100_nm_grains": 87, "lattice_thermal_diffusivity_mm2_per_s": 3.0, "isochoric_heat_capacity_MJ_per_m3_K": 1.77, "heat_carriers": {"median_free_path_nm": 79, "median_speed_km_per_s": 1.9, "median_lifetime_ps": 37, "percent_of_heat_capacity_that_carries_half_the_heat": 1.0}, "frequency_below_which_heat_is_carried_cm-1": {"50%": 38, "90%": 67}, "percent_of_heat_by_frequency_cm-1": {"0 to 10": 1, "10 to 20": 14, "20 to 30": 21, "30 to 40": 15, "40 to 50": 14, "50 to 60": 15, "60 to 70": 11, "70 to 80": 4, "over 80": 3}, "percent_of_heat_by_branch": {"1": 27, "2": 29, "3": 36, "4": 4, "5": 1, "6": 1, "7 to 24": 2}, "modes_that_carry_the_most_heat": [{"branch": 3, "at": "q = (1/9, 0, 1/11)", "equivalent_wavevectors": 4, "frequency_cm-1": 25, "speed_km_per_s": 3.4, "lifetime_ps": 110, "percent_of_heat": 2.6}, {"branch": 3, "at": "q = (0, 1/7, 1/11)", "equivalent_wavevectors": 4, "frequency_cm-1": 27, "speed_km_per_s": 3.3, "lifetime_ps": 94, "percent_of_heat": 2.2}, {"branch": 3, "at": "q = (1/9, 0, 0)", "equivalent_wavevectors": 2, "frequency_cm-1": 18, "speed_km_per_s": 3.7, "lifetime_ps": 150, "percent_of_heat": 2.0}, {"branch": 3, "at": "q = (1/9, 1/7, 1/11)", "equivalent_wavevectors": 8, "frequency_cm-1": 33, "speed_km_per_s": 3.3, "lifetime_ps": 44, "percent_of_heat": 1.8}, {"branch": 3, "at": "q = (0, 1/7, 0)", "equivalent_wavevectors": 2, "frequency_cm-1": 21, "speed_km_per_s": 3.4, "lifetime_ps": 110, "percent_of_heat": 1.7}, {"branch": 1, "at": "q = (0, 0, 1/11)", "equivalent_wavevectors": 2, "frequency_cm-1": 10, "speed_km_per_s": 1.8, "lifetime_ps": 390, "percent_of_heat": 1.6}, {"branch": 1, "at": "q = (1/9, 0, 0)", "equivalent_wavevectors": 2, "frequency_cm-1": 9, "speed_km_per_s": 1.9, "lifetime_ps": 400, "percent_of_heat": 1.4}, {"branch": 3, "at": "q = (1/9, 1/7, 0)", "equivalent_wavevectors": 4, "frequency_cm-1": 29, "speed_km_per_s": 3.7, "lifetime_ps": 48, "percent_of_heat": 1.4}], "heat_capacity_weighted_anharmonic_linewidth_percent_of_frequency": 2.1, "cubic_forces_at_classical_thermal_displacements_percent_of_harmonic": 19, "four_phonon_percent_of_heat_carrying_phonons_scattering": 12, "tunnelling_percent_of_conductivity": 1}, "structure": {"cell": {"a": 7.772, "b": 8.015, "c": 5.574}, "sites": [["Cu", "2a", 0, 0, 0], ["Cu", "4c", 0.25, 0.25, 0.4826], ["Ta", "2a", 0, 0, 0.4961], ["Se", "4d", 0.258, 0, 0.7446], ["S", "4e", 0, 0.2335, 0.2534]], "relaxed_in": "r²SCAN", "starting_structure": "a calculated one from the Materials Project"}, "ground_state": {"method": "r²SCAN", "program": "dft", "energy_above_hull_meV_per_atom": 0, "magnetic_order": "none"}, "notes_on_the_results": {"notes": ["The conductivity would be 16% higher without four-phonon scattering, and 1% lower in the relaxation-time approximation.", "Our own correction for the longest sound waves, which phono3py's mesh samples poorly, gives 11% of the conductivity.", "By the fitted force constants, the lowest optical mode at Γ is 79 cm⁻¹, with 68% of its kinetic energy on Cu (39% on Cu2 and 29% on Cu1) and 28% on Se; and the lowest mode of the waves that double the cell, at q = (0, 0, 1/2), is 38 cm⁻¹, moving the atoms mostly along b, with 33% of its kinetic energy on Cu (32% on Cu2), 30% on Se and 30% on Ta. Under 40 cm⁻¹ the fit can be off by tens of cm⁻¹, and can hide a weak instability. A mode can be low because its atoms are heavy, so these shares needn't show which atom is held most loosely.", "A separate calculation of its harmonic spectrum, by frozen waves, found no imaginary mode at its own wavevectors."]}, "run_times": {"this_property": ["Drawing of randomly displaced supercells: 2 s on 4 vCPUs (AMD EPYC).", "r²SCAN single point, 60 runs: from 9 s to 25 s (both of those: 40 atoms, 2×2×2 k-mesh) on 16 vCPUs (AMD EPYC), summing to 13 min.", "r²SCAN single point, 122 runs: from 12 s (24 atoms, 2×2×2 k-mesh) to 43 s (32 atoms, 12 k-points) on 4 vCPUs (AMD EPYC), summing to 49 min.", "r²SCAN DFPT permittivity and Born charges with their ground state (8 atoms, 96 k-points, further k-points of its own for the field's response): 27 s on 16 vCPUs (AMD EPYC).", "phono3py and FourPhonon, phonon Boltzmann transport with three-phonon scattering and randomly sampled four-phonon processes, after a fit of force constants to given forces (8 atoms, 1,386 three-phonon q-points): 3.6 min on 16 vCPUs (AMD EPYC).", "Together these used 7.8 vCPU-hours."]}}